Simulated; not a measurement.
{"formula": "RbCoH4", "space_group": "C2/m", "property": "electric field gradients and quadrupole couplings", "method": {"name": "r²SCAN", "program": "dft", "known_error": "In our tests on 74 crystals, 83 quadrupole couplings of various elements lay typically 10% from the measured ones, and within 25% four times in five, though small ones can be far off."}, "notes": ["The gradients are for atoms at rest. Vzz is the tensor's principal value of largest size. A coupling is the size of eQVzz/h, for the isotope's tabulated quadrupole moment Q (Stone, IAEA, INDC(NDS)-0833, 2021). A site's number counts its element's sites in the structure's order.", "Our tests had no ²H.", "The remaining notes are on the crystal's structure and ground state.", "r²SCAN puts the magnetic metals Cr, Fe and Co too low in energy beside many of their compounds, so this crystal's energy above the hull may be too high."], "structure": {"cell": {"a": 11.977, "b": 5.907, "c": 4.418, "beta": 109.87}, "sites": [["Rb", "4i", 0.1742, 0, 0.1049], ["Co", "4i", 0.4583, 0, 0.7114], ["H", "4g", 0, 0.311, 0], ["H", "4i", 0.3404, 0, 0.7469], ["H", "8j", 0.0873, 0.3339, 0.5597]], "relaxed_in": "r²SCAN", "starting_structure": "a calculated one from the Alexandria database"}, "values": {"sites": {"Rb": {"Vzz_1e21_V_per_m2": 3.81, "asymmetry": 0.58, "isotope": "87Rb", "quadrupole_coupling_size_MHz": 12.3, "highest_NQR_line_MHz": 6.48}, "Co": {"Vzz_1e21_V_per_m2": 9.95, "asymmetry": 0.09, "Vzz_axis": "at 23° to the line to its nearest atom, an H", "isotope": "59Co", "quadrupole_coupling_size_MHz": 101, "highest_NQR_line_MHz": 21.6}, "H1": {"Vzz_1e21_V_per_m2": -0.71, "asymmetry": 0.06, "isotope": "2H", "quadrupole_coupling_size_MHz": 0.049, "highest_NQR_line_MHz": 0.038}, "H2": {"Vzz_1e21_V_per_m2": 1.38, "asymmetry": 0.01, "isotope": "2H", "quadrupole_coupling_size_MHz": 0.095, "highest_NQR_line_MHz": 0.072}, "H3": {"Vzz_1e21_V_per_m2": 1.23, "asymmetry": 0.04, "isotope": "2H", "quadrupole_coupling_size_MHz": 0.085, "highest_NQR_line_MHz": 0.064}}}, "ground_state": {"method": "r²SCAN", "program": "dft", "energy_above_hull_meV_per_atom": 94, "magnetic_order": "none"}, "notes_on_the_results": {"notes": ["By Löwdin's projections, Co's d orbitals hold 7.91 electrons, and dxy + dx²−y² − (dxz + dyz)/2 − dz² is +0.15, with z along the axis of Vzz. These counts move charge from anions to cations, so they compare only between sites with like neighbours, and to about 0.03 electron. A positive imbalance makes Vzz more positive, but uneven p orbitals, which aren't counted, often outweigh it.", "The remaining notes are on the crystal's structure and ground state.", "At its size, the gap in r²SCAN is typically 20 to 40% too narrow, by our tests, and can be under half the real one."]}, "run_times": {"this_property": ["r²SCAN single point with electric field gradients (12 atoms, 270 k-points): 15 s on 4 vCPUs (Intel Xeon).", "r²SCAN single point (12 atoms, 270 k-points): 21 s on 4 vCPUs (Intel Xeon).", "Together these used 2.4 vCPU-minutes."]}}